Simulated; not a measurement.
{"formula": "GaV4S8", "space_group": "F-43m", "property": "optical response and colour of a metal", "method": {"name": "r²SCAN", "program": "dft", "known_error": "In our tests on 21 metals, its reflectance near 633 nm missed the measured one by 4 percentage points in the median, but by 19 to 28 in copper, TiN and AuAl₂, and in an earlier test by 38 in VN."}, "notes": ["The spectrum is that of independent particles, without local fields or spin–orbit coupling. The free electrons' damping isn't calculated, but taken as 0.1 eV. The transitions between bands are smeared by 0.1 eV, and their lifetimes, which would smooth peaks and dips, are left out.", "A reflectance is a flat surface's at normal incidence, and the colour is that of its mirror reflection in daylight. They and ε are means over polarisations. The film is free-standing and has that mean ε, and the sunlight is AM1.5G. The sphere is far smaller than the wavelength, and a value for a range is a mean over photon energy. The dip is the lowest clear local minimum from 390 to 750 nm, and its place is only rough.", "These are the figures of the magnetic order that is given, and can change much with that order. The plasma energy and colour can be far off if the moments are false.", "The lowest plasmon is taken as the first energy at which ε₁ rises through zero with an ε₂ under 2, or under 5 if that zero is sharp. The strongest peak of energy loss can lie far higher. Over 8 eV ε₁ often grazes zero, so the plasmon can be many eV wide, and another zero could have counted. Its energy hasn't been tested against measurement.", "The remaining notes are on the crystal's structure and ground state.", "Without a U, r²SCAN can turn an insulating sulfide or selenide with moments into a metal, as r²SCAN did GaV₄S₈ in our tests, though most such metals had no gap in HSE06 either.", "r²SCAN can give a metal moments that are too large, or that the real one lacks, and can choose the wrong order."], "caution": "Some of these results are doubtful; see the notes after them.", "structure": {"cell": {"a": 9.702}, "sites": [["Ga", "4a", 0, 0, 0], ["V", "16e", 0.3938, 0.3938, 0.3938], ["S", "16e", 0.1357, 0.1357, 0.1357], ["S", "16e", 0.6284, 0.6284, 0.6284]], "relaxed_in": "r²SCAN", "starting_structure": "a measured one from the Crystallography Open Database"}, "values": {"unscreened_plasma_energy_of_free_electrons_eV": 1.0, "lowest_plasmon_eV": 21.64, "interband_onset_eV": null, "reflectance_percent": {"450 nm": 37, "550 nm": 34, "633 nm": 35, "650 nm": 39}, "permittivity_at_633_nm": {"ε1": 7.5, "ε2": 9.6}, "dip_in_reflectance": {"wavelength_nm": 400, "reflectance_percent": 28}, "interband_ε2": {"0.5 eV": 5.7, "0.75 eV": 2.6, "1 eV": 3.1, "1.25 eV": 8.3, "1.5 eV": 3.5, "2 eV": 8.0, "3 eV": 6.5, "5 eV": 9.9}, "colour_CIELAB": {"L*": 65, "a*": -3, "b*": -2, "C*": 3}, "sunlight_absorbed_by_an_opaque_piece_percent": 65, "daylight_through_a_10_nm_film_percent": 44, "absorption_of_a_small_sphere_in_water_um2_per_um3": {"400 to 700 nm": 10, "700 to 1350 nm": 2.5}, "mean_interband_ε2_from_800_to_2500_nm": 4.3}, "measured": ["The measured band gap is 0.26 eV, at 300 K, by extrapolating the optical conductivity's edge, on a single crystal, taken here to be of the form with space group F-43m (Reschke et al., arXiv:1912.11079, 2019).", "A measured gap includes the effects of vibrations and of spin–orbit coupling, which usually narrow it, and an optical one is lower again by the exciton's binding. Where the gap is indirect, a value that isn't said to be direct or indirect may be the lowest direct gap."], "ground_state": {"method": "r²SCAN", "program": "dft", "energy_above_hull_meV_per_atom": 0, "magnetic_order": "ferromagnetic"}, "notes_on_the_results": {"notes": ["A gap has been measured in this crystal, though the bands that are used here have none. So it may really be no metal, and the results hold only for the calculated state.", "The mean ε₁ first rises through zero at 0.21 eV, but with an ε₂ of 9.6 that is too damped to count as a plasmon. The lowest zero that is sharp, or has little loss, is the plasmon at 21.64 eV.", "Up to 8 eV, the mean ε₂ of the transitions between bands has 5 peaks, of which the lowest in energy and the most prominent are 8.3 at 0.4 eV, 13 at 1.9 eV, 11 at 2.6 eV and 13 at 4.1 eV. It is already over 1 at 0.3 eV, the lowest energy that is looked at, so no onset is given. A clear window, in which it stays under 1 just above the plasmon, is looked for only where the plasmon lies under 5 eV.", "Between 0.5 and 5 eV, a small sphere of it in water absorbs with its most prominent peak at 2.84 eV, where its cross-section for each volume is 18 μm² per μm³ and ε is 4.9 + 8.5i. By 5 eV that cross-section has risen further, to 40. The sphere's plasmon needs ε₁ near −3.5 and a small ε₂.", "The remaining notes are on the crystal's structure and ground state.", "The V ions lie on a symmetry axis and, by a rough count from the net moment, may have their d level partly filled, and no run started from a Jahn–Teller distortion that alternates from ion to ion. So r²SCAN could have missed a gap that needs such a distortion, or an order of the orbitals or charges."]}, "run_times": {"this_property": ["r²SCAN single point with independent-particle optics (13 atoms, 432 k-points, 88 empty bands, spin-polarised): 22 min on 4 vCPUs (AMD EPYC)."]}}